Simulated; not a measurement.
{"formula": "BaP3", "space_group": "C2/m", "property": "spin–orbit splittings at the band edges", "method": {"name": "r²SCAN with spin–orbit coupling", "program": "dft", "known_error": "In our tests on 11 semiconductors with no atom heavier than tellurium, r²SCAN's split-off energies were typically 5% under the measured ones (in Carrier and Wei, arXiv:cond-mat/0403409), while its gaps are usually too narrow, and its spin splittings have had only one test against measurement (Sakano et al., arXiv:1205.3005)."}, "notes": ["The bands, and so the gap, were made self-consistent with spin–orbit coupling, with no atom moved.", "The crystal has an inversion, which with time reversal keeps every level twofold, so no band's spins are split.", "Coordinates of k are in the reciprocal axes of the conventional cell.", "The remaining notes are on the crystal's structure and ground state.", "A crystal with this formula and space group has been made, but this one began from another, predicted structure, and needn't have the same arrangement of atoms."], "caution": "The crystal's structure or ground state is in some doubt; see the notes after the results.", "structure": {"cell": {"a": 9.752, "b": 7.433, "c": 5.946, "beta": 113.72}, "sites": [["Ba", "4i", 0.1615, 0, 0.3522], ["P", "4i", 0.4787, 0, 0.1759], ["P", "8j", 0.1412, 0.2482, 0.8345]], "relaxed_in": "r²SCAN", "starting_structure": "a calculated one from the Alexandria database"}, "values": {"r²SCAN_gap_without_the_coupling_eV": 0.14, "r²SCAN_gap_with_the_coupling_eV": 0.14, "valence_top_at": "Γ", "conduction_bottom_at": "zone-boundary point k = (0, 0, 0.5)", "valence_spin_splitting_meV": 0, "valence_spin_splitting_coefficient_α_eV_Å": 0, "conduction_spin_splitting_meV": 0, "conduction_spin_splitting_coefficient_α_eV_Å": 0}, "ground_state": {"method": "r²SCAN", "program": "dft", "energy_above_hull_meV_per_atom": 34, "magnetic_order": "none"}, "notes_on_the_results": {"notes": ["Without the coupling, neither edge is a threefold level that lies clear of the other bands, so no split-off energy is given.", "The remaining notes are on the crystal's structure and ground state.", "The crystal lies 34 meV per atom above another structure of this formula, one from the Materials Project in space group C2/m too but with its atoms arranged differently.", "In r²SCAN, a gap as narrow as this crystal's is often half the real one, or less."]}, "run_times": {"this_property": ["r²SCAN+SOC single point with band energies (8 atoms, 80 k-points, with a search for the band edges over many further k-points): 10 s on 16 vCPUs (AMD EPYC)."]}}